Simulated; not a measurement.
{"formula": "MgO", "space_group": "Fm-3m", "property": "point defect", "of": {"defect": "Li on Mg's site"}, "method": {"name": "HSE06 supercell at one k-point, with the atoms relaxed from where r²SCAN left them after a search in PBEsol, and corrected for its size, with r²SCAN's changes of energy in a larger supercell of 160 atoms", "program": "VASP 6.6.1, with our DFT code for the band gap and the permittivities, and pydefect 0.10.1 for the correction", "known_error": "Only two deep acceptors' levels were checked, which were 0.06 and 0.13 eV deeper than measured; it binds localised holes less deeply than our study in r²SCAN, by up to 2 eV in the widest gaps; those tests had no larger supercell and no relaxation in the hybrid."}, "notes": ["Charges from +1 to −1 were calculated, in a supercell of 78 atoms whose images lie 9.9 Å apart. There, at one mean-value k-point, away from Γ, VASP relaxed seven defect structures with PBEsol, and then, with r²SCAN, the best at each charge that the defect held. A relaxation stops, often at its first step in the second functional, once it is predicted to gain under 4 meV more in the first or 8 meV in the second, and that gain is counted. One that runs out of steps may have up to 50 meV left. The size correction (after Kumagai and Oba) uses a static permittivity of 9.8.", "Only the nearest neighbours are listed, so longer bonds may be left out.", "The remaining notes are on the crystal's structure and ground state.", "The gap in r²SCAN is typically 20 to 30% too narrow, by our tests."], "caution": "Some of these results are doubtful; see the notes after them.", "values": {"host_band_gap_eV": 6.54, "stable_charges": [0, -1], "further_charges_may_be_stable": true, "transition_levels": [{"charges": "0/-1", "above_valence_band_eV": null, "below_conduction_band_eV": null}]}, "structure": {"cell": {"a": 4.204}, "sites": [["Mg", "4a", 0, 0, 0], ["O", "4b", 0.5, 0.5, 0.5]], "relaxed_in": "r²SCAN", "starting_structure": "a measured one from the Crystallography Open Database"}, "ground_state": {"method": "r²SCAN", "program": "our DFT code", "energy_above_hull_meV_per_atom": 0, "magnetic_order": "none"}, "notes_on_the_results": {"notes": ["VASP then relaxed the perfect cell and three of the defect's structures in HSE06, on the same lattice. The perfect cell's atoms hardly moved. The valence-band top is the perfect cell's highest level, moved by r²SCAN's step from its k-point to the true top, and the gap of 6.5 eV is HSE06's by our DFT code.", "With r²SCAN, VASP also relaxed the states that are stable or nearly so in a larger supercell, of 160 atoms whose images lie 12.6 Å apart, and corrected them likewise. That changed their energies by +0.03 eV at 0 and −0.02 eV at −1. HSE06 wasn't run in that cell, and its energies at those charges are given the same changes.", "As the Fermi level rises through the gap, the defect's charge goes from 0 to −1. (0/−1) isn't settled: at a charge of 0, the study in r²SCAN, with self-interaction taken out, traps its hole, and the hybrid binds it less than that study does, and by under 0.6 eV if at all, starting from a structure from that study. Whatever that state's energy, the charges +1 and −1 cross 0.02 eV above the valence-band top and 6.52 eV below the conduction-band bottom, so the acceptor level is at least that deep. It isn't known whether the defect can turn positive.", "Counting from the valence-band top, the study from r²SCAN's energies, in the same gap, has (0/−1) at 1.22 eV. That study's energy at a charge of 0 isn't plain r²SCAN's, whose self-interaction tends to spread a carrier. The trapped hole's energy is taken from its orbital, as calculated in the same structure without that carrier.", "At a charge of −1, it has 6 O at 2.14 to 2.17 Å, where Mg had 6 O at 2.10 Å.", "At a charge of +1 it can rearrange, but the best such structure that was found misses being stable by 0.36 eV where it comes nearest: it has 6 O at 1.92 to 2.26 Å, where Mg had 6 O at 2.10 Å, and lies 0.3 Å off the site, and 2 O atoms have moved 0.7 Å towards the defect's site.", "The defect's own relaxation in HSE06 gained 0.03 eV at +1 and 0.00 eV at −1. With self-interaction taken out, the study in r²SCAN traps a hole 1.22 eV from the valence-band top, at a charge of 0. Methods can differ by half an eV or more on such a carrier, even on one structure.", "These further numbers aren't settled. A state at a charge of 0 isn't counted, since a carrier is bound less than in r²SCAN with its self-interaction taken out. If it is counted, then by HSE06's own states, at +1, 0 and −1, (0/−1) lies 0.40 eV above the valence-band top.", "No starting structure put a second hole into the first one's distortion, so a state with two may lie lower than any here, which would deepen its level or add one.", "HSE06 often makes so wide a gap too narrow, by a few tenths of an eV or, in the widest, by over 2 eV, so levels may lie further from one edge or both than is given, and one just inside the true gap may be missed.", "The remaining notes are on the crystal's structure and ground state.", "Learned potentials relaxed some other structures of this formula and put them higher, and DFT didn't calculate them, so one may still be lower."]}, "run_times": {"this_property": ["Our DFT code, r²SCAN single point (2 atoms, 8×8×8 k-mesh): 4 s on 4 vCPUs (Intel Xeon).", "Our DFT code, HSE06 single point (2 atoms, 7×7×7 k-mesh): 2 s on 16 vCPUs (Intel Xeon).", "Our DFT code, r²SCAN single point with band energies (2 atoms, 10×10×10 k-mesh, bands at 4 k-points): 6 s on 4 vCPUs (Intel Xeon).", "Our DFT code, r²SCAN DFPT Γ-point phonons, permittivity and Born charges with their ground state (2 atoms, 8×8×8 k-mesh, 8×8×8 k-mesh for the density and further k-points of its own for the field's response): 7 s on 4 vCPUs (Intel Xeon).", "pydefect, finite-size charge corrections, 14 runs: 2 to 3 s each on 4 vCPUs (AMD EPYC), summing to 32 s.", "Its runs, timed or not, include those on the perfect crystal, and the semilocal search for the defect's structures."]}}